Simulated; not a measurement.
{"formula": "Rb3Nb2Br9", "space_group": "P6_3/mmc", "property": "phonon spectrum", "method": {"name": "harmonic phonons by finite displacements in r²SCAN+rVV10", "program": "Our DFT code for the forces and phonopy 4.13 for the interpolation, with our own scripts for the force constants and sums", "known_error": "In our tests of r²SCAN, 11 of 136 crystals with a measured structure had an imaginary mode, and in 7 crystals whose lowest mode was at 20i to 73i cm⁻¹, VASP's lay within 9 cm⁻¹ of it."}, "notes": ["The force constants are from frozen waves at 6 distinct wavevectors, on a superlattice that is at least 15 Å across.", "Its magnetic state has less symmetry than its space group, as has any distortion that comes with it, which can split modes, and where it makes two kinds of one named point, the softer is listed.", "The LO–TO splitting is from Born charges and ε∞ found by perturbation theory in our DFT code with PBEsol+U, on the crystal as relaxed in PBEsol+U, with a U of 3.5 eV on Nb, so the longitudinal modes and the highest frequency are less sure than the rest.", "The zone's boundary is listed only where a wave doubles the cell.", "The dispersion's lines are in the reciprocal axes of the conventional cell, and run from Γ up to the wave that doubles the primitive cell. A point with * is interpolated, which is least sure for the lowest branches, and can make a real mode imaginary. At ζ = 0 the longitudinal modes have their shift for that direction. The moments make some equivalent directions unlike. Each line is only one of those, and its indices don't say which.", "A negative frequency is an imaginary one.", "The remaining notes are on the crystal's structure and ground state.", "Without a U, the gap in r²SCAN+rVV10 of a compound with moments on an open d shell can be several times too narrow.", "r²SCAN+rVV10 can choose the wrong magnetic order, or give one to a crystal that really has none."], "caution": "Some of these results are doubtful; see the notes after them.", "values": {"has_imaginary_modes": true, "most_imaginary_frequency_cm-1": -20, "most_imaginary_at": "Γ", "highest_frequency_cm-1": 290, "optical_frequencies_at_gamma_cm-1": [-20, 12, 22, 22, 23, 24, 28, 28, 40, 40, 40, 43, 43, 46, 46, 46, 46, 49, 52, 52, 54, 54, 57, 58, 58, 62, 62, 63, 63, 63, 63, 64, 68, 85, 86, 87, 87, 90, 90, 94, 94, 95, 95, 98, 102, 108, 108, 108, 108, 112, 115, 115, 115, 118, 119, 131, 131, 133, 133, 145, 147, 150, 153, 163, 164, 167, 167, 196, 197, 207, 229, 229, 230, 234, 234, 239, 239, 243, 243, 290, 290], "frequencies_at_zone_boundary_cm-1": {"A": [-12, -12, 12, 12, 12, 12, 26, 26, 28, 28, 28, 28, 40, 40, 40, 40, 46, 46, 46, 46, 53, 53, 54, 54, 54, 54, 60, 60, 60, 60, 62, 62, 64, 64, 73, 73, 85, 85, 88, 88, 88, 88, 95, 95, 95, 95, 100, 100, 108, 108, 108, 108, 115, 115, 117, 117, 117, 117, 132, 132, 132, 132, 146, 146, 151, 151, 165, 165, 165, 165, 197, 197, 229, 229, 231, 231, 231, 231, 241, 241, 242, 242, 290, 290], "M": [24, 24, 25, 26, 28, 33, 34, 35, 35, 37, 38, 42, 42, 44, 46, 48, 49, 50, 50, 51, 52, 53, 54, 58, 59, 60, 60, 61, 62, 63, 64, 64, 65, 66, 67, 71, 83, 87, 90, 90, 91, 91, 92, 93, 93, 95, 98, 100, 101, 102, 106, 108, 108, 109, 114, 116, 117, 120, 131, 134, 136, 138, 142, 143, 144, 144, 164, 167, 174, 178, 188, 188, 199, 206, 229, 232, 233, 238, 242, 242, 249, 257, 276, 277], "L": [24, 24, 27, 27, 28, 28, 34, 34, 37, 37, 39, 39, 42, 42, 48, 48, 50, 50, 51, 51, 53, 53, 55, 55, 59, 59, 61, 61, 63, 63, 64, 64, 64, 64, 70, 70, 84, 84, 90, 90, 90, 90, 94, 94, 95, 95, 98, 98, 102, 102, 107, 107, 108, 108, 115, 115, 118, 118, 132, 132, 137, 137, 143, 143, 144, 144, 166, 166, 176, 176, 188, 188, 203, 203, 230, 230, 236, 236, 240, 240, 254, 254, 277, 277]}, "dispersion_cm-1": {"(ζ, 0, 0)": {"ζ = 0": [-20, 0, 0, 0, 12, 22, 22, 23, 24, 28, 28, 40, 40, 43, 43, 45, 45, 46, 46, 47, 49, 52, 52, 54, 55, 57, 58, 58, 62, 63, 63, 63, 63, 64, 68, 70, 85, 86, 87, 87, 90, 90, 95, 95, 95, 95, 98, 102, 108, 108, 108, 109, 112, 115, 115, 115, 118, 119, 131, 131, 133, 133, 145, 147, 150, 153, 163, 164, 167, 167, 196, 197, 207, 229, 229, 230, 234, 234, 239, 239, 243, 258, 290, 290], "ζ = 1/4*": [10, 15, 18, 20, 25, 28, 29, 32, 32, 33, 37, 39, 40, 43, 43, 43, 45, 47, 49, 50, 51, 53, 53, 55, 57, 59, 59, 60, 61, 62, 63, 63, 64, 67, 67, 70, 85, 88, 88, 89, 89, 91, 92, 93, 95, 95, 98, 99, 105, 106, 107, 109, 110, 112, 115, 116, 117, 119, 131, 133, 133, 136, 145, 145, 146, 147, 164, 167, 170, 174, 192, 193, 203, 216, 229, 230, 233, 239, 240, 243, 245, 258, 284, 284], "ζ = 1/2": [24, 24, 25, 26, 29, 33, 34, 35, 35, 37, 38, 42, 42, 44, 46, 48, 49, 50, 50, 50, 51, 53, 54, 58, 59, 60, 61, 61, 63, 63, 63, 64, 65, 67, 67, 72, 83, 87, 89, 89, 91, 91, 92, 94, 95, 96, 98, 100, 101, 102, 106, 108, 108, 109, 115, 116, 117, 120, 131, 134, 136, 138, 142, 143, 144, 144, 164, 167, 174, 178, 189, 189, 199, 206, 228, 232, 233, 238, 242, 242, 250, 257, 278, 278]}, "(ζ, ζ, 0)": {"ζ = 0": [-20, 0, 0, 0, 12, 22, 22, 23, 24, 28, 28, 40, 40, 43, 43, 45, 45, 46, 46, 47, 49, 52, 52, 54, 55, 57, 58, 58, 62, 63, 63, 63, 63, 64, 68, 70, 85, 86, 87, 87, 90, 90, 95, 95, 95, 95, 98, 102, 108, 108, 108, 109, 112, 115, 115, 115, 118, 119, 131, 131, 133, 133, 145, 147, 150, 153, 163, 164, 167, 167, 196, 197, 207, 229, 229, 230, 234, 234, 239, 239, 243, 258, 290, 290], "ζ = 1/3*": [27, 30, 30, 33, 33, 33, 36, 38, 38, 39, 39, 41, 41, 42, 45, 47, 50, 50, 50, 51, 51, 51, 55, 55, 59, 61, 62, 62, 62, 63, 63, 64, 65, 65, 69, 69, 85, 85, 90, 90, 90, 90, 94, 94, 94, 94, 98, 98, 103, 106, 106, 106, 107, 107, 115, 117, 117, 118, 134, 135, 135, 137, 141, 141, 144, 144, 168, 172, 172, 173, 186, 186, 201, 201, 231, 231, 231, 241, 241, 249, 249, 251, 275, 275], "ζ = 1/2": [24, 24, 25, 26, 29, 33, 34, 35, 35, 37, 38, 42, 42, 44, 46, 48, 49, 50, 50, 50, 51, 53, 54, 58, 59, 60, 61, 61, 63, 63, 63, 64, 65, 67, 67, 72, 83, 87, 89, 89, 91, 91, 92, 94, 95, 96, 98, 100, 101, 102, 106, 108, 108, 109, 115, 116, 117, 120, 131, 134, 136, 138, 142, 143, 144, 144, 164, 167, 174, 178, 189, 189, 199, 206, 228, 232, 233, 238, 242, 242, 250, 257, 278, 278]}, "(0, 0, ζ)": {"ζ = 0": [-20, 0, 0, 0, 12, 22, 22, 23, 24, 28, 28, 40, 40, 40, 43, 43, 45, 45, 46, 46, 49, 52, 52, 54, 54, 57, 58, 58, 62, 62, 63, 63, 63, 63, 64, 79, 85, 86, 87, 87, 90, 90, 94, 95, 95, 95, 98, 102, 108, 108, 108, 108, 115, 115, 115, 116, 118, 119, 131, 131, 133, 133, 147, 148, 150, 153, 163, 164, 167, 167, 196, 197, 223, 229, 229, 230, 234, 234, 239, 239, 243, 243, 290, 290], "ζ = 1/4*": [-18, 6, 6, 8, 13, 17, 17, 26, 26, 28, 28, 36, 40, 40, 41, 41, 46, 46, 46, 46, 51, 53, 53, 54, 54, 56, 59, 59, 61, 61, 61, 62, 63, 64, 68, 77, 85, 86, 87, 87, 89, 89, 95, 95, 95, 95, 99, 102, 108, 108, 108, 108, 114, 116, 116, 116, 118, 118, 131, 131, 133, 133, 146, 147, 150, 152, 164, 164, 166, 166, 196, 197, 225, 229, 229, 230, 233, 233, 240, 240, 242, 243, 290, 290], "ζ = 1/2": [-12, -12, 12, 12, 12, 12, 26, 26, 28, 28, 28, 28, 40, 40, 40, 40, 46, 46, 46, 46, 53, 53, 54, 54, 54, 54, 60, 60, 60, 60, 62, 62, 64, 64, 73, 73, 85, 85, 88, 88, 88, 88, 95, 95, 95, 95, 100, 100, 108, 108, 108, 108, 115, 115, 117, 117, 117, 117, 132, 132, 132, 132, 146, 146, 151, 151, 165, 165, 165, 165, 197, 197, 229, 229, 231, 231, 231, 231, 241, 241, 242, 242, 290, 290]}}, "density_of_states": {"bin_width_cm-1": 20, "percent_of_modes": [2, 12, 18, 11, 14, 12, 5, 5, 5, 3, 2, 5, 4, 1, 1], "percent_imaginary": 0.2}, "mean_frequency_cm-1": null, "zero_point_energy_meV_per_atom": null, "vibrational_entropy_J_per_K_mol_atoms": null, "isochoric_heat_capacity_J_per_K_mol_atoms": null}, "structure": {"cell": {"a": 7.578, "c": 17.659}, "sites": [["Rb", "2b", 0, 0, 0.25], ["Rb", "4f", "1/3", "2/3", 0.0706], ["Nb", "4f", "1/3", "2/3", 0.6741], ["Br", "6h", 0.4903, 0.9806, 0.25], ["Br", "12k", 0.17, 0.34, 0.5908]], "relaxed_in": "r²SCAN+rVV10", "starting_structure": "a measured one from the Crystallography Open Database"}, "ground_state": {"method": "r²SCAN+rVV10", "program": "our DFT code", "energy_above_hull_meV_per_atom": 0, "magnetic_order": "antiferromagnetic"}, "notes_on_the_results": {"notes": ["There are imaginary modes at 2 of the 6 wavevectors that were calculated. The lowest calculated mode is 20i cm⁻¹ at Γ. It has 100% of its kinetic energy on Br, and moves the atoms mostly perpendicular to c. Br moves furthest. So the crystal would probably distort at 0 K, unless zero-point motion prevents it. Heat can make such a structure stable, which harmonic phonons can't show.", "The optical frequencies at Γ are without the shift of the longitudinal modes, which takes none above the highest.", "The sums over the modes don't count as values, since they need every mode to be real. With every imaginary mode, which is 0.2% of all, taken as a real one of the same size, the sums over the zone give a mean frequency of 107 cm⁻¹, a zero-point energy of 19.9 meV per atom, and at 298 K an entropy of 47.4 and a heat capacity of 24.2 J/(K·mol of atoms). The lowest gap in the spectrum runs from 120 to 131 cm⁻¹.", "The forces are those of its calculated antiferromagnetic order at 0 K."]}, "run_times": {"this_property": ["Our DFT code, r²SCAN+rVV10 single point, 73 runs (spin-polarised): from 1.9 min (56 atoms, 32 k-points) to 10 min (112 atoms, 16 k-points) on 16 vCPUs (AMD EPYC), summing to 6.1 h.", "Our DFT code, r²SCAN+rVV10 single point, 37 runs (112 atoms, 16 k-points, spin-polarised): 2.9 to 7.0 min each on 32 vCPUs, summing to 2.7 h.", "Our DFT code, PBEsol+U single point, 3 runs (56 atoms, spin-polarised): from 54 s (6 k-points) to 2.1 min (32 k-points) on 16 vCPUs (AMD EPYC), summing to 4.6 min.", "Our DFT code, PBEsol+U relaxation (56 atoms, 12 k-points, spin-polarised, 6 steps): 3.8 min on 16 vCPUs (AMD EPYC).", "Our DFT code, PBEsol+U single point with band energies, 2 runs (56 atoms, 45 k-points, spin-polarised): 2.2 min (bands at 32 k-points) and 2.9 min (bands at 40 k-points) on 32 vCPUs (AMD EPYC).", "Our DFT code, PBEsol+U single point with band energies (56 atoms, 45 k-points, bands at 7 k-points, spin-polarised): 2.1 min on 16 vCPUs (AMD EPYC).", "Our DFT code, PBEsol+U DFPT permittivity and Born charges with their ground state (56 atoms, 45 k-points, spin-polarised): 88 min on 32 vCPUs (Intel Xeon).", "phonopy, phonon spectrum and thermal properties from given force constants (28 atoms): 5 s on 4 vCPUs (AMD EPYC).", "phonopy, phonon density of states from given force constants (28 atoms): 3 s on 4 vCPUs (AMD EPYC).", "phonopy, phonon dispersion from given force constants (28 atoms): 2 s on 4 vCPUs (AMD EPYC).", "Together these used 236 vCPU-hours."]}}